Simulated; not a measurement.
{"formula": "KAu3S2", "space_group": "P-3m1", "property": "relaxed structure and formation energy", "method": {"name": "r²SCAN+rVV10", "program": "our DFT code"}, "notes": ["A learned potential took the relaxation's first steps, and DFT finished it. No distortion of lower symmetry was looked for, except any that an order of spins or orbitals brings, so the crystal may be unstable against one.", "The values with spin–orbit coupling rest on a further run, with no atom moved. All the others leave it out. In our tests on six compounds, our DFT code and VASP differed by 0.01 eV per atom on average in the coupling's effect on the formation energy.", "The hull is built from a list of measured and predicted phases of these elements, in the same method. Most of those were relaxed by a learned potential and then loosely by DFT, which in a few left the potential's cell as it was.", "In our tests the cohesive energies of 22 transition metals missed by 0.4 eV per atom on average, and a compound carries its elements' errors in proportion.", "The formation energy is relative to bcc K, fcc Au and orthorhombic S₈.", "The gap in r²SCAN+rVV10 is typically 20 to 30% too narrow, by our tests.", "With spin–orbit coupling a gap in r²SCAN+rVV10 is usually too narrow, so it needn't be nearer the real one than the gap without."], "structure": {"cell": {"a": 5.961, "c": 4.959}, "sites": [["K", "1a", 0, 0, 0], ["Au", "3f", 0.5, 0, 0.5], ["S", "2d", "1/3", "2/3", 0.1791]], "relaxed_in": "r²SCAN+rVV10", "before_relaxation": {"source": "a calculated one, made by putting other elements into a structure from the Materials Project or the Crystallography Open Database and relaxing it with the learned potential PET-OMat", "space_group": "P-3m1", "cell": {"a": 6.218, "c": 5.316}, "sites": [["K", "1a", 0, 0, 0], ["Au", "3f", 0.5, 0, 0.5], ["S", "2d", "1/3", "2/3", 0.2169]]}}, "values": {"formation_energy_eV_per_atom": -0.435, "energy_above_hull_meV_per_atom": 31, "cohesive_energy_eV_per_atom": 3.52, "band_gap_eV": 1.59, "gap_is_direct": false, "least_direct_gap_eV": 2.08, "density_g_per_cm3": 7.55, "volume_Å3_per_atom": 25.44, "magnetic_order": "none", "formation_energy_with_spin_orbit_eV_per_atom": -0.421, "band_gap_with_spin_orbit_eV": 1.38, "least_direct_gap_with_spin_orbit_eV": 1.83, "dimensions_of_bonding": 3, "is_polar": false, "nearest_neighbours_Å": {"Au–S": 2.34, "K–S": 3.55}, "neighbours": {"K": "6 S at 3.55 Å", "Au": "2 S at 2.34 Å (180° apart) and 4 Au at 2.98 Å", "S": "3 Au at 2.34 Å and 3 K at 3.55 Å"}, "shortest_distances_of_other_pairs_Å": {"K–Au": 3.88}, "lowest_mixture_of_other_formulas": [{"formula": "K4Au6S5", "space_group": "P-62c", "share_of_atoms": 0.625, "formation_energy_eV_per_atom": -0.705, "structure_is_from": "the Materials Project"}, {"formula": "AuS", "space_group": "C2/m", "share_of_atoms": 0.25, "formation_energy_eV_per_atom": -0.089, "structure_is_from": "our own calculations"}, {"formula": "Au", "share_of_atoms": 0.125}], "energy_above_that_mixture_meV_per_atom": 28}, "notes_on_the_results": {"notes": ["The crystal lies 31 meV per atom above another structure of this formula, one from our own calculations in space group P2_1/m. That structure has a formation energy of −0.466 eV per atom and 25.0 Å³ per atom, and is listed with 12 atoms in its primitive cell. On its own mesh of k-points, that structure's gap is 1.6 eV in r²SCAN+rVV10.", "The relaxed crystal is itself among the listed phases, one built by analogy with a form of CsAu₃S₂.", "No moments survive from a start with parallel spins.", "The band gap is indirect, from A to a point near k = (0, 0, 0.09). The least direct gap lies at a point near k = (0, 0, 0.11). Here k is in the reciprocal axes of the conventional cell."], "on_the_method": {"known_error": "On compounds with a large volume per atom in our tests, it missed measured formation enthalpies by 0.06 eV per atom and volumes by 1.7% on average. Its competing phases and elements may have used any of our builds. Put on one zero, their energies agreed within 0.13 meV per atom in nine of ten, but about one magnetic run in fifty ended in another state."}}, "run_times": {"relaxation_and_ground_state": ["Our DFT code, r²SCAN+rVV10 single point, 2 runs (6 atoms): 3 s (48 k-points) and 13 s (80 k-points, spin-polarised) on 4 vCPUs (Intel Xeon).", "Our DFT code, r²SCAN+rVV10 relaxation (6 atoms, 80 k-points, 9 steps): 11 s on 4 vCPUs (Intel Xeon).", "Our DFT code, r²SCAN+rVV10 relaxation (6 atoms, 384 k-points, 6 steps): 6 s on 16 vCPUs (AMD EPYC).", "Our DFT code, r²SCAN+rVV10 single point with band energies, 2 runs (6 atoms, 80 k-points): 6 s (bands at 18 k-points) and 17 s (bands at 68 k-points) on 4 vCPUs (Intel Xeon).", "Our DFT code, r²SCAN+rVV10+SOC single point with band energies (6 atoms, 48 k-points, bands at 11 k-points): 8 s on 4 vCPUs (Intel Xeon).", "Our DFT code, r²SCAN+rVV10+SOC single point with band energies (6 atoms, 48 k-points, with a search for the band edges over many further k-points): 5 s on 16 vCPUs (AMD EPYC).", "Together these used 6.8 vCPU-minutes."]}}